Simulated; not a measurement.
{"series": "Ions by the loss of X from SiH2X, in the gas", "what_changes": "the ligand X", "about": "These values are gathered from the members' own records, and the series may have further members that aren't given here. A pair of members is compared in the methods that have both. The methods disagree on it if two put it in opposite orders, each by more than any stated margin, and it's otherwise too close to tell if one is within that margin. Signs are counted likewise. A percentage is null where the mean size is within the margin. Agreement between methods doesn't show that they're right.", "quantities": [{"quantity": "the threshold at 0 K of dissociative attachment, with the electron on what is lost, in eV", "methods_and_checks": ["A threshold is the least energy that an electron has to bring for the parts at rest, with no barrier or resonance calculated, and a negative one means that the step gives out energy. Single points in PySCF, in a triple-zeta basis with diffuse functions (quadruple zeta for CCSD(T)), on ωB97X-D3(BJ) structures, with a shared spin–orbit shift and, unless the value is vertical, zero-point energy. A member may never have been made. Each ion has the lowest form that any start reached. Other isomers weren't searched for, and may lie lower. Thresholds of attachment aren't checked against measurements."], "members": [{"member": "e⁻ + SiCpH2 → SiH2 + Cp⁻ (X = Cp)", "ωB97M-V": 0.11, "PBE0-D3(BJ)": 0.48, "r²SCAN-D4": 0.56, "B2GP-PLYP-D3(BJ)": 0.29, "CCSD(T)": 0.23}, {"member": "e⁻ + SiH3 → SiH2 + H⁻ (X = H)", "ωB97M-V": 2.05, "PBE0-D3(BJ)": 2.45, "r²SCAN-D4": 2.54, "B2GP-PLYP-D3(BJ)": 2.44, "CCSD(T)": 2.21}, {"member": "e⁻ + SiH2Me → SiH2 + CH3⁻ (X = Me)", "ωB97M-V": 2.61, "PBE0-D3(BJ)": 3.0, "r²SCAN-D4": 3.05, "B2GP-PLYP-D3(BJ)": 2.83, "CCSD(T)": 2.67}, {"member": "e⁻ + SiH2Et → SiH2 + C2H5⁻ (X = Et)", "ωB97M-V": 2.72, "PBE0-D3(BJ)": 3.11, "r²SCAN-D4": 3.15, "B2GP-PLYP-D3(BJ)": 2.96, "CCSD(T)": 2.79}, {"member": "e⁻ + SiH2(nPr) → SiH2 + nPr⁻ (X = nPr, propyl)", "ωB97M-V": 2.57, "PBE0-D3(BJ)": 2.93, "r²SCAN-D4": 2.95, "B2GP-PLYP-D3(BJ)": 2.77, "CCSD(T)": 2.62}, {"member": "e⁻ + SiH2(iPr) → SiH2 + iPr⁻ (X = iPr, isopropyl)", "ωB97M-V": 2.6, "PBE0-D3(BJ)": 2.95, "r²SCAN-D4": 2.96, "B2GP-PLYP-D3(BJ)": 2.81, "CCSD(T)": 2.66}, {"member": "e⁻ + SiH2(nBu) → SiH2 + nBu⁻ (X = nBu, butyl)", "ωB97M-V": 2.53, "PBE0-D3(BJ)": 2.92, "r²SCAN-D4": 2.93, "B2GP-PLYP-D3(BJ)": 2.75, "CCSD(T)": 2.58}, {"member": "e⁻ + SiH2(iBu) → SiH2 + iBu⁻ (X = iBu, isobutyl)", "ωB97M-V": 2.46, "PBE0-D3(BJ)": 2.85, "r²SCAN-D4": 2.86, "B2GP-PLYP-D3(BJ)": 2.68, "CCSD(T)": 2.52}, {"member": "e⁻ + SiH2(tBu) → SiH2 + tBu⁻ (X = tBu, tert-butyl)", "ωB97M-V": 2.36, "PBE0-D3(BJ)": 2.67, "r²SCAN-D4": 2.65, "B2GP-PLYP-D3(BJ)": 2.54, "CCSD(T)": 2.38}, {"member": "e⁻ + SiH2(CF3) → SiH2 + CF3⁻ (X = CF3, trifluoromethyl)", "ωB97M-V": 0.72, "PBE0-D3(BJ)": 1.19, "r²SCAN-D4": 1.26, "B2GP-PLYP-D3(BJ)": 0.97, "CCSD(T)": 0.84}, {"member": "e⁻ + SiH2(vinyl) → SiH2 + C2H3⁻ (X = vinyl, vinyl)", "ωB97M-V": 2.39, "PBE0-D3(BJ)": 2.83, "r²SCAN-D4": 2.91, "B2GP-PLYP-D3(BJ)": 2.65, "CCSD(T)": 2.49}, {"member": "e⁻ + SiH2Ph → SiH2 + Ph⁻ (X = Ph)", "ωB97M-V": 2.03, "PBE0-D3(BJ)": 2.49, "r²SCAN-D4": 2.55, "B2GP-PLYP-D3(BJ)": 2.28, "CCSD(T)": 2.13}, {"member": "e⁻ + Si2H5 → SiH2 + SiH3⁻ (X = SiH3, silyl)", "ωB97M-V": 0.86, "PBE0-D3(BJ)": 1.29, "r²SCAN-D4": 1.37, "B2GP-PLYP-D3(BJ)": 1.22, "CCSD(T)": 1.01}, {"member": "e⁻ + SiH2(SiMe3) → SiH2 + SiMe3⁻ (X = SiMe3, trimethylsilyl)", "ωB97M-V": 1.53, "PBE0-D3(BJ)": 2.0, "r²SCAN-D4": 2.07, "B2GP-PLYP-D3(BJ)": 1.82, "CCSD(T)": 1.62}, {"member": "e⁻ + SiH2F → SiH2 + F⁻ (X = F)", "ωB97M-V": 1.92, "PBE0-D3(BJ)": 2.2, "r²SCAN-D4": 2.38, "B2GP-PLYP-D3(BJ)": 2.08, "CCSD(T)": 2.02}, {"member": "e⁻ + SiH2Cl → SiH2 + Cl⁻ (X = Cl)", "ωB97M-V": 0.02, "PBE0-D3(BJ)": 0.36, "r²SCAN-D4": 0.47, "B2GP-PLYP-D3(BJ)": 0.21, "CCSD(T)": 0.1}, {"member": "e⁻ + SiH2Br → SiH2 + Br⁻ (X = Br)", "ωB97M-V": -0.39, "PBE0-D3(BJ)": -0.03, "r²SCAN-D4": 0.07, "B2GP-PLYP-D3(BJ)": -0.18, "CCSD(T)": -0.33}, {"member": "e⁻ + SiH2I → SiH2 + I⁻ (X = I)", "ωB97M-V": -0.83, "PBE0-D3(BJ)": -0.43, "r²SCAN-D4": -0.36, "B2GP-PLYP-D3(BJ)": -0.57, "CCSD(T)": -0.75}, {"member": "e⁻ + SiH2(NCO) → SiH2 + NCO⁻ (X = NCO, isocyanato)", "ωB97M-V": 0.39, "PBE0-D3(BJ)": 0.77, "r²SCAN-D4": 0.9, "B2GP-PLYP-D3(BJ)": 0.59, "CCSD(T)": 0.38}, {"member": "e⁻ + SiH2(NH2) → SiH2 + NH2⁻ (X = NH2, amido)", "ωB97M-V": 2.68, "PBE0-D3(BJ)": 3.03, "r²SCAN-D4": 3.11, "B2GP-PLYP-D3(BJ)": 2.85, "CCSD(T)": 2.68}, {"member": "e⁻ + SiH2(NHtBu) → SiH2 + NHtBu⁻ (X = NHtBu, tert-butylamido)", "ωB97M-V": 2.38, "PBE0-D3(BJ)": 2.73, "r²SCAN-D4": 2.74, "B2GP-PLYP-D3(BJ)": 2.58, "CCSD(T)": 2.39}, {"member": "e⁻ + SiH2(NMe2) → SiH2 + NMe2⁻ (X = NMe2, dimethylamido)", "ωB97M-V": 2.39, "PBE0-D3(BJ)": 2.67, "r²SCAN-D4": 2.7, "B2GP-PLYP-D3(BJ)": 2.6, "CCSD(T)": 2.46}, {"member": "e⁻ + SiH2(NEtMe) → SiH2 + NEtMe⁻ (X = NEtMe, ethylmethylamido)", "ωB97M-V": 2.25, "PBE0-D3(BJ)": 2.54, "r²SCAN-D4": 2.56, "B2GP-PLYP-D3(BJ)": 2.45, "CCSD(T)": 2.32}, {"member": "e⁻ + SiH2(NEt2) → SiH2 + NEt2⁻ (X = NEt2, diethylamido)", "ωB97M-V": 2.14, "PBE0-D3(BJ)": 2.44, "r²SCAN-D4": 2.44, "B2GP-PLYP-D3(BJ)": 2.35, "CCSD(T)": 2.2}, {"member": "e⁻ + SiH2(NiPr2) → SiH2 + NiPr2⁻ (X = NiPr2, diisopropylamido)", "ωB97M-V": 2.07, "PBE0-D3(BJ)": 2.38, "r²SCAN-D4": 2.37, "B2GP-PLYP-D3(BJ)": 2.26, "CCSD(T)": 2.09}, {"member": "e⁻ + SiH2(NsBu2) → SiH2 + NsBu2⁻ (X = NsBu2, di-sec-butylamido)", "ωB97M-V": 1.94, "PBE0-D3(BJ)": 2.26, "r²SCAN-D4": 2.23, "B2GP-PLYP-D3(BJ)": 2.15}, {"member": "e⁻ + SiH2(NSi2H6) → SiH2 + NSi2H6⁻ (X = NSi2H6, disilylamido)", "ωB97M-V": 0.62, "PBE0-D3(BJ)": 0.95, "r²SCAN-D4": 0.98, "B2GP-PLYP-D3(BJ)": 0.92, "CCSD(T)": 0.71}, {"member": "e⁻ + SiH2(OH) → SiH2 + OH⁻ (X = OH, hydroxo)", "ωB97M-V": 2.41, "PBE0-D3(BJ)": 2.74, "r²SCAN-D4": 2.86, "B2GP-PLYP-D3(BJ)": 2.56, "CCSD(T)": 2.44}, {"member": "e⁻ + SiH2(OMe) → SiH2 + OCH3⁻ (X = OMe, methoxo)", "ωB97M-V": 2.09, "PBE0-D3(BJ)": 2.34, "r²SCAN-D4": 2.45, "B2GP-PLYP-D3(BJ)": 2.3, "CCSD(T)": 2.18}, {"member": "e⁻ + SiH2(OEt) → SiH2 + OEt⁻ (X = OEt, ethoxo)", "ωB97M-V": 2.0, "PBE0-D3(BJ)": 2.24, "r²SCAN-D4": 2.33, "B2GP-PLYP-D3(BJ)": 2.2, "CCSD(T)": 2.07}, {"member": "e⁻ + SiH2(OiPr) → SiH2 + OiPr⁻ (X = OiPr, isopropoxo)", "ωB97M-V": 1.91, "PBE0-D3(BJ)": 2.18, "r²SCAN-D4": 2.25, "B2GP-PLYP-D3(BJ)": 2.11, "CCSD(T)": 1.98}, {"member": "e⁻ + SiH2(OtBu) → SiH2 + OtBu⁻ (X = OtBu, tert-butoxo)", "ωB97M-V": 1.86, "PBE0-D3(BJ)": 2.14, "r²SCAN-D4": 2.2, "B2GP-PLYP-D3(BJ)": 2.06, "CCSD(T)": 1.91}, {"member": "e⁻ + SiH2(OSiH3) → SiH2 + SiH3O⁻ (X = OSiH3, siloxo)", "ωB97M-V": 1.15, "PBE0-D3(BJ)": 1.45, "r²SCAN-D4": 1.53, "B2GP-PLYP-D3(BJ)": 1.41, "CCSD(T)": 1.24}, {"member": "e⁻ + SiH2(OSiMe3) → SiH2 + OSiMe3⁻ (X = OSiMe3, trimethylsiloxo)", "ωB97M-V": 1.46, "PBE0-D3(BJ)": 1.8, "r²SCAN-D4": 1.87, "B2GP-PLYP-D3(BJ)": 1.68, "CCSD(T)": 1.49}, {"member": "e⁻ + SiH2(SH) → SiH2 + SH⁻ (X = SH, sulfanyl)", "ωB97M-V": 0.48, "PBE0-D3(BJ)": 0.87, "r²SCAN-D4": 0.96, "B2GP-PLYP-D3(BJ)": 0.7, "CCSD(T)": 0.55}, {"member": "e⁻ + SiH2(SMe) → SiH2 + SMe⁻ (X = SMe, methanethiolato)", "ωB97M-V": 0.81, "PBE0-D3(BJ)": 1.22, "r²SCAN-D4": 1.31, "B2GP-PLYP-D3(BJ)": 1.04, "CCSD(T)": 0.88}], "agreement": {"margin": 0.05, "all methods": {"on_each_member's_sign": {"agree": 34, "disagree": 1, "too_close_to_tell": 1}, "on_each_pair's_order": {"agree": 580, "disagree": 5, "too_close_to_tell": 45}}, "PBE0-D3(BJ) against ωB97M-V": {"on_each_member's_sign": {"agree": 34, "disagree": 0, "too_close_to_tell": 2}, "on_each_pair's_order": {"agree": 591, "disagree": 1, "too_close_to_tell": 38}, "mean_difference": 0.353, "mean_absolute_difference_as_percent_of_the_mean_size": 20.6, "mean_absolute_difference_in_changes_between_members_as_percent_of_their_mean_size": 6.7}, "r²SCAN-D4 against ωB97M-V": {"on_each_member's_sign": {"agree": 34, "disagree": 1, "too_close_to_tell": 1}, "on_each_pair's_order": {"agree": 585, "disagree": 3, "too_close_to_tell": 42}, "mean_difference": 0.413, "mean_absolute_difference_as_percent_of_the_mean_size": 24.1, "mean_absolute_difference_in_changes_between_members_as_percent_of_their_mean_size": 8.6}, "B2GP-PLYP-D3(BJ) against ωB97M-V": {"on_each_member's_sign": {"agree": 35, "disagree": 0, "too_close_to_tell": 1}, "on_each_pair's_order": {"agree": 592, "disagree": 1, "too_close_to_tell": 37}, "mean_difference": 0.224, "mean_absolute_difference_as_percent_of_the_mean_size": 13.1, "mean_absolute_difference_in_changes_between_members_as_percent_of_their_mean_size": 4.8}, "CCSD(T) against ωB97M-V": {"on_each_member's_sign": {"agree": 34, "disagree": 0, "too_close_to_tell": 1}, "on_each_pair's_order": {"agree": 560, "disagree": 0, "too_close_to_tell": 35}, "mean_difference": 0.0689, "mean_absolute_difference_as_percent_of_the_mean_size": 4.1, "mean_absolute_difference_in_changes_between_members_as_percent_of_their_mean_size": 3.9}}}, {"quantity": "the threshold at 0 K of dissociative ionisation, in eV", "methods_and_checks": ["A threshold is the least energy that an electron has to bring for the parts at rest, with no barrier or resonance calculated, and a negative one means that the step gives out energy. Single points in PySCF, in a triple-zeta basis with diffuse functions (quadruple zeta for CCSD(T)), on ωB97X-D3(BJ) structures, with a shared spin–orbit shift and, unless the value is vertical, zero-point energy. A member may never have been made. Each ion has the lowest form that any start reached. Other isomers weren't searched for, and may lie lower. The check that follows covers only the members that are marked as within it. On 16 measured thresholds of dissociative ionisation (of halomethanes, three hydrides and three carbonyls), ωB97M-V is off by a mean of 0.25 eV (2.1%), which passes the limit of 3% that was set beforehand, as do its trends."], "members": [{"member": "e⁻ + SiCpH2 → SiH2⁺ + Cp + 2 e⁻ (X = Cp)", "ωB97M-V": 10.94, "PBE0-D3(BJ)": 11.15, "r²SCAN-D4": 11.12, "B2GP-PLYP-D3(BJ)": 11.03, "CCSD(T)": 11.15}, {"member": "e⁻ + SiH3 → SiH2⁺ + H + 2 e⁻ (X = H)", "ωB97M-V": 11.86, "PBE0-D3(BJ)": 11.96, "r²SCAN-D4": 12.09, "B2GP-PLYP-D3(BJ)": 11.85, "CCSD(T)": 12.03}, {"member": "e⁻ + SiH2Me → SiH2⁺ + CH3 + 2 e⁻ (X = Me)", "ωB97M-V": 11.71, "PBE0-D3(BJ)": 11.86, "r²SCAN-D4": 11.79, "B2GP-PLYP-D3(BJ)": 11.68, "CCSD(T)": 11.83}, {"member": "e⁻ + SiH2Et → SiH2⁺ + C2H5 + 2 e⁻ (X = Et)", "ωB97M-V": 11.52, "PBE0-D3(BJ)": 11.66, "r²SCAN-D4": 11.59, "B2GP-PLYP-D3(BJ)": 11.52, "CCSD(T)": 11.67}, {"member": "e⁻ + SiH2(nPr) → SiH2⁺ + nPr + 2 e⁻ (X = nPr, propyl)", "ωB97M-V": 11.54, "PBE0-D3(BJ)": 11.68, "r²SCAN-D4": 11.62, "B2GP-PLYP-D3(BJ)": 11.54, "CCSD(T)": 11.7}, {"member": "e⁻ + SiH2(iPr) → SiH2⁺ + iPr + 2 e⁻ (X = iPr, isopropyl)", "ωB97M-V": 11.36, "PBE0-D3(BJ)": 11.48, "r²SCAN-D4": 11.4, "B2GP-PLYP-D3(BJ)": 11.37, "CCSD(T)": 11.54}, {"member": "e⁻ + SiH2(nBu) → SiH2⁺ + nBu + 2 e⁻ (X = nBu, butyl)", "ωB97M-V": 11.55, "PBE0-D3(BJ)": 11.69, "r²SCAN-D4": 11.61, "B2GP-PLYP-D3(BJ)": 11.54, "CCSD(T)": 11.7}, {"member": "e⁻ + SiH2(iBu) → SiH2⁺ + iBu + 2 e⁻ (X = iBu, isobutyl)", "ωB97M-V": 11.57, "PBE0-D3(BJ)": 11.71, "r²SCAN-D4": 11.64, "B2GP-PLYP-D3(BJ)": 11.57, "CCSD(T)": 11.72}, {"member": "e⁻ + SiH2(tBu) → SiH2⁺ + tBu + 2 e⁻ (X = tBu, tert-butyl)", "ωB97M-V": 11.27, "PBE0-D3(BJ)": 11.36, "r²SCAN-D4": 11.29, "B2GP-PLYP-D3(BJ)": 11.3, "CCSD(T)": 11.47}, {"member": "e⁻ + SiH2(CF3) → SiH2⁺ + CF3 + 2 e⁻ (X = CF3, trifluoromethyl)", "ωB97M-V": 11.61, "PBE0-D3(BJ)": 11.62, "r²SCAN-D4": 11.63, "B2GP-PLYP-D3(BJ)": 11.53, "CCSD(T)": 11.71}, {"member": "e⁻ + SiH2(vinyl) → SiH2⁺ + C2H3 + 2 e⁻ (X = vinyl, vinyl)", "ωB97M-V": 12.13, "PBE0-D3(BJ)": 12.28, "r²SCAN-D4": 12.24, "B2GP-PLYP-D3(BJ)": 12.15, "CCSD(T)": 12.26}, {"member": "e⁻ + SiH2Ph → SiH2⁺ + Ph + 2 e⁻ (X = Ph)", "ωB97M-V": 12.2, "PBE0-D3(BJ)": 12.33, "r²SCAN-D4": 12.28, "B2GP-PLYP-D3(BJ)": 12.24, "CCSD(T)": 12.35}, {"member": "e⁻ + Si2H5 → SiH2⁺ + SiH3 + 2 e⁻ (X = SiH3, silyl)", "ωB97M-V": 11.35, "PBE0-D3(BJ)": 11.53, "r²SCAN-D4": 11.52, "B2GP-PLYP-D3(BJ)": 11.37, "CCSD(T)": 11.49}, {"member": "e⁻ + SiH2(SiMe3) → SiH2⁺ + SiMe3 + 2 e⁻ (X = SiMe3, trimethylsilyl)", "ωB97M-V": 11.5, "PBE0-D3(BJ)": 11.65, "r²SCAN-D4": 11.63, "B2GP-PLYP-D3(BJ)": 11.5, "CCSD(T)": 11.64}, {"member": "e⁻ + SiH2F → SiH2⁺ + F + 2 e⁻ (X = F)", "ωB97M-V": 14.3, "PBE0-D3(BJ)": 14.35, "r²SCAN-D4": 14.54, "B2GP-PLYP-D3(BJ)": 14.34, "CCSD(T)": 14.47}, {"member": "e⁻ + SiH2Cl → SiH2⁺ + Cl + 2 e⁻ (X = Cl)", "ωB97M-V": 12.65, "PBE0-D3(BJ)": 12.81, "r²SCAN-D4": 12.91, "B2GP-PLYP-D3(BJ)": 12.62, "CCSD(T)": 12.73}, {"member": "e⁻ + SiH2Br → SiH2⁺ + Br + 2 e⁻ (X = Br)", "ωB97M-V": 11.89, "PBE0-D3(BJ)": 12.16, "r²SCAN-D4": 12.27, "B2GP-PLYP-D3(BJ)": 11.95, "CCSD(T)": 12.03}, {"member": "e⁻ + SiH2I → SiH2⁺ + I + 2 e⁻ (X = I)", "ωB97M-V": 11.14, "PBE0-D3(BJ)": 11.47, "r²SCAN-D4": 11.52, "B2GP-PLYP-D3(BJ)": 11.24, "CCSD(T)": 11.29}, {"member": "e⁻ + SiH2(NCO) → SiH2⁺ + NCO + 2 e⁻ (X = NCO, isocyanato)", "ωB97M-V": 12.92, "PBE0-D3(BJ)": 13.12, "r²SCAN-D4": 13.12, "B2GP-PLYP-D3(BJ)": 13.08, "CCSD(T)": 13.07}, {"member": "e⁻ + SiH2(NH2) → SiH2⁺ + NH2 + 2 e⁻ (X = NH2, amido)", "ωB97M-V": 12.4, "PBE0-D3(BJ)": 12.5, "r²SCAN-D4": 12.51, "B2GP-PLYP-D3(BJ)": 12.39, "CCSD(T)": 12.51}, {"member": "e⁻ + SiH2(NHtBu) → SiH2⁺ + NHtBu + 2 e⁻ (X = NHtBu, tert-butylamido)", "ωB97M-V": 12.16, "PBE0-D3(BJ)": 12.27, "r²SCAN-D4": 12.25, "B2GP-PLYP-D3(BJ)": 12.2, "CCSD(T)": 12.31}, {"member": "e⁻ + SiH2(NMe2) → SiH2⁺ + NMe2 + 2 e⁻ (X = NMe2, dimethylamido)", "ωB97M-V": 11.91, "PBE0-D3(BJ)": 12.0, "r²SCAN-D4": 11.97, "B2GP-PLYP-D3(BJ)": 11.96, "CCSD(T)": 12.08}, {"member": "e⁻ + SiH2(NEtMe) → SiH2⁺ + NEtMe + 2 e⁻ (X = NEtMe, ethylmethylamido)", "ωB97M-V": 11.86, "PBE0-D3(BJ)": 11.97, "r²SCAN-D4": 11.93, "B2GP-PLYP-D3(BJ)": 11.92, "CCSD(T)": 12.05}, {"member": "e⁻ + SiH2(NEt2) → SiH2⁺ + NEt2 + 2 e⁻ (X = NEt2, diethylamido)", "ωB97M-V": 11.85, "PBE0-D3(BJ)": 11.95, "r²SCAN-D4": 11.91, "B2GP-PLYP-D3(BJ)": 11.92, "CCSD(T)": 12.04}, {"member": "e⁻ + SiH2(NiPr2) → SiH2⁺ + NiPr2 + 2 e⁻ (X = NiPr2, diisopropylamido)", "ωB97M-V": 11.85, "PBE0-D3(BJ)": 11.95, "r²SCAN-D4": 11.89, "B2GP-PLYP-D3(BJ)": 11.9, "CCSD(T)": 12.01}, {"member": "e⁻ + SiH2(NsBu2) → SiH2⁺ + NsBu2 + 2 e⁻ (X = NsBu2, di-sec-butylamido)", "ωB97M-V": 11.81, "PBE0-D3(BJ)": 11.91, "r²SCAN-D4": 11.84, "B2GP-PLYP-D3(BJ)": 11.86}, {"member": "e⁻ + SiH2(NSi2H6) → SiH2⁺ + NSi2H6 + 2 e⁻ (X = NSi2H6, disilylamido)", "ωB97M-V": 12.64, "PBE0-D3(BJ)": 12.74, "r²SCAN-D4": 12.7, "B2GP-PLYP-D3(BJ)": 12.77, "CCSD(T)": 12.85}, {"member": "e⁻ + SiH2(OH) → SiH2⁺ + OH + 2 e⁻ (X = OH, hydroxo)", "ωB97M-V": 13.17, "PBE0-D3(BJ)": 13.25, "r²SCAN-D4": 13.34, "B2GP-PLYP-D3(BJ)": 13.2, "CCSD(T)": 13.33}, {"member": "e⁻ + SiH2(OMe) → SiH2⁺ + OCH3 + 2 e⁻ (X = OMe, methoxo)", "ωB97M-V": 12.6, "PBE0-D3(BJ)": 12.65, "r²SCAN-D4": 12.7, "B2GP-PLYP-D3(BJ)": 12.7, "CCSD(T)": 12.83}, {"member": "e⁻ + SiH2(OEt) → SiH2⁺ + OEt + 2 e⁻ (X = OEt, ethoxo)", "note": "OEt keeps 1 imaginary mode, of up to 64i cm⁻¹, which pushing the atoms that way didn't remove.", "ωB97M-V": 12.59, "PBE0-D3(BJ)": 12.64, "r²SCAN-D4": 12.69, "B2GP-PLYP-D3(BJ)": 12.71, "CCSD(T)": 12.83}, {"member": "e⁻ + SiH2(OiPr) → SiH2⁺ + OiPr + 2 e⁻ (X = OiPr, isopropoxo)", "ωB97M-V": 12.68, "PBE0-D3(BJ)": 12.74, "r²SCAN-D4": 12.79, "B2GP-PLYP-D3(BJ)": 12.79, "CCSD(T)": 12.91}, {"member": "e⁻ + SiH2(OtBu) → SiH2⁺ + OtBu + 2 e⁻ (X = OtBu, tert-butoxo)", "ωB97M-V": 12.68, "PBE0-D3(BJ)": 12.74, "r²SCAN-D4": 12.78, "B2GP-PLYP-D3(BJ)": 12.79, "CCSD(T)": 12.9}, {"member": "e⁻ + SiH2(OSiH3) → SiH2⁺ + SiH3O + 2 e⁻ (X = OSiH3, siloxo)", "ωB97M-V": 13.37, "PBE0-D3(BJ)": 13.43, "r²SCAN-D4": 13.48, "B2GP-PLYP-D3(BJ)": 13.52, "CCSD(T)": 13.61}, {"member": "e⁻ + SiH2(OSiMe3) → SiH2⁺ + OSiMe3 + 2 e⁻ (X = OSiMe3, trimethylsiloxo)", "ωB97M-V": 13.4, "PBE0-D3(BJ)": 13.47, "r²SCAN-D4": 13.51, "B2GP-PLYP-D3(BJ)": 13.55, "CCSD(T)": 13.64}, {"member": "e⁻ + SiH2(SH) → SiH2⁺ + SH + 2 e⁻ (X = SH, sulfanyl)", "ωB97M-V": 11.79, "PBE0-D3(BJ)": 12.0, "r²SCAN-D4": 12.04, "B2GP-PLYP-D3(BJ)": 11.78, "CCSD(T)": 11.9}, {"member": "e⁻ + SiH2(SMe) → SiH2⁺ + SMe + 2 e⁻ (X = SMe, methanethiolato)", "ωB97M-V": 11.65, "PBE0-D3(BJ)": 11.85, "r²SCAN-D4": 11.88, "B2GP-PLYP-D3(BJ)": 11.66, "CCSD(T)": 11.79}], "agreement": {"margin": 0.05, "all methods": {"on_each_member's_sign": {"agree": 36, "disagree": 0}, "on_each_pair's_order": {"agree": 560, "disagree": 18, "too_close_to_tell": 52}}, "PBE0-D3(BJ) against ωB97M-V": {"on_each_member's_sign": {"agree": 36, "disagree": 0}, "on_each_pair's_order": {"agree": 571, "disagree": 3, "too_close_to_tell": 56}, "mean_difference": 0.125, "mean_absolute_difference_as_percent_of_the_mean_size": 1.0, "mean_absolute_difference_in_changes_between_members_as_percent_of_their_mean_size": 8.9}, "r²SCAN-D4 against ωB97M-V": {"on_each_member's_sign": {"agree": 36, "disagree": 0}, "on_each_pair's_order": {"agree": 564, "disagree": 7, "too_close_to_tell": 59}, "mean_difference": 0.128, "mean_absolute_difference_as_percent_of_the_mean_size": 1.1, "mean_absolute_difference_in_changes_between_members_as_percent_of_their_mean_size": 12.1}, "B2GP-PLYP-D3(BJ) against ωB97M-V": {"on_each_member's_sign": {"agree": 36, "disagree": 0}, "on_each_pair's_order": {"agree": 580, "disagree": 1, "too_close_to_tell": 49}, "mean_difference": 0.045, "mean_absolute_difference_as_percent_of_the_mean_size": 0.5, "mean_absolute_difference_in_changes_between_members_as_percent_of_their_mean_size": 8.2}, "CCSD(T) against ωB97M-V": {"on_each_member's_sign": {"agree": 35, "disagree": 0}, "on_each_pair's_order": {"agree": 550, "disagree": 1, "too_close_to_tell": 44}, "mean_difference": 0.167, "mean_absolute_difference_as_percent_of_the_mean_size": 1.4, "mean_absolute_difference_in_changes_between_members_as_percent_of_their_mean_size": 5.9}}}, {"quantity": "the threshold at 0 K of dissociative attachment, with the electron on what remains, in eV", "methods_and_checks": ["A threshold is the least energy that an electron has to bring for the parts at rest, with no barrier or resonance calculated, and a negative one means that the step gives out energy. Single points in PySCF, in a triple-zeta basis with diffuse functions (quadruple zeta for CCSD(T)), on ωB97X-D3(BJ) structures, with a shared spin–orbit shift and, unless the value is vertical, zero-point energy. A member may never have been made. Each ion has the lowest form that any start reached. Other isomers weren't searched for, and may lie lower. Thresholds of attachment aren't checked against measurements."], "members": [{"member": "e⁻ + SiCpH2 → SiH2⁻ + Cp (X = Cp)", "ωB97M-V": 0.92, "PBE0-D3(BJ)": 0.98, "r²SCAN-D4": 0.87, "B2GP-PLYP-D3(BJ)": 1.1, "CCSD(T)": 0.98}, {"member": "e⁻ + SiH3 → SiH2⁻ + H (X = H)", "ωB97M-V": 1.84, "PBE0-D3(BJ)": 1.79, "r²SCAN-D4": 1.84, "B2GP-PLYP-D3(BJ)": 1.92, "CCSD(T)": 1.86}, {"member": "e⁻ + SiH2Me → SiH2⁻ + CH3 (X = Me)", "ωB97M-V": 1.69, "PBE0-D3(BJ)": 1.69, "r²SCAN-D4": 1.54, "B2GP-PLYP-D3(BJ)": 1.75, "CCSD(T)": 1.65}, {"member": "e⁻ + SiH2Et → SiH2⁻ + C2H5 (X = Et)", "ωB97M-V": 1.5, "PBE0-D3(BJ)": 1.48, "r²SCAN-D4": 1.34, "B2GP-PLYP-D3(BJ)": 1.59, "CCSD(T)": 1.5}, {"member": "e⁻ + SiH2(nPr) → SiH2⁻ + nPr (X = nPr, propyl)", "ωB97M-V": 1.52, "PBE0-D3(BJ)": 1.51, "r²SCAN-D4": 1.37, "B2GP-PLYP-D3(BJ)": 1.61, "CCSD(T)": 1.53}, {"member": "e⁻ + SiH2(iPr) → SiH2⁻ + iPr (X = iPr, isopropyl)", "ωB97M-V": 1.33, "PBE0-D3(BJ)": 1.3, "r²SCAN-D4": 1.15, "B2GP-PLYP-D3(BJ)": 1.44, "CCSD(T)": 1.37}, {"member": "e⁻ + SiH2(nBu) → SiH2⁻ + nBu (X = nBu, butyl)", "ωB97M-V": 1.52, "PBE0-D3(BJ)": 1.51, "r²SCAN-D4": 1.36, "B2GP-PLYP-D3(BJ)": 1.62, "CCSD(T)": 1.52}, {"member": "e⁻ + SiH2(iBu) → SiH2⁻ + iBu (X = iBu, isobutyl)", "ωB97M-V": 1.55, "PBE0-D3(BJ)": 1.54, "r²SCAN-D4": 1.4, "B2GP-PLYP-D3(BJ)": 1.64, "CCSD(T)": 1.55}, {"member": "e⁻ + SiH2(tBu) → SiH2⁻ + tBu (X = tBu, tert-butyl)", "ωB97M-V": 1.25, "PBE0-D3(BJ)": 1.18, "r²SCAN-D4": 1.04, "B2GP-PLYP-D3(BJ)": 1.37, "CCSD(T)": 1.3}, {"member": "e⁻ + SiH2(CF3) → SiH2⁻ + CF3 (X = CF3, trifluoromethyl)", "ωB97M-V": 1.58, "PBE0-D3(BJ)": 1.44, "r²SCAN-D4": 1.39, "B2GP-PLYP-D3(BJ)": 1.6, "CCSD(T)": 1.54}, {"member": "e⁻ + SiH2(vinyl) → SiH2⁻ + C2H3 (X = vinyl, vinyl)", "ωB97M-V": 2.11, "PBE0-D3(BJ)": 2.11, "r²SCAN-D4": 1.99, "B2GP-PLYP-D3(BJ)": 2.22, "CCSD(T)": 2.09}, {"member": "e⁻ + SiH2Ph → SiH2⁻ + Ph (X = Ph)", "ωB97M-V": 2.18, "PBE0-D3(BJ)": 2.16, "r²SCAN-D4": 2.03, "B2GP-PLYP-D3(BJ)": 2.32, "CCSD(T)": 2.18}, {"member": "e⁻ + Si2H5 → SiH2⁻ + SiH3 (X = SiH3, silyl)", "ωB97M-V": 1.33, "PBE0-D3(BJ)": 1.36, "r²SCAN-D4": 1.27, "B2GP-PLYP-D3(BJ)": 1.44, "CCSD(T)": 1.32}, {"member": "e⁻ + SiH2(SiMe3) → SiH2⁻ + SiMe3 (X = SiMe3, trimethylsilyl)", "ωB97M-V": 1.48, "PBE0-D3(BJ)": 1.47, "r²SCAN-D4": 1.38, "B2GP-PLYP-D3(BJ)": 1.57, "CCSD(T)": 1.46}, {"member": "e⁻ + SiH2F → SiH2⁻ + F (X = F)", "ωB97M-V": 4.28, "PBE0-D3(BJ)": 4.18, "r²SCAN-D4": 4.29, "B2GP-PLYP-D3(BJ)": 4.41, "CCSD(T)": 4.3}, {"member": "e⁻ + SiH2Cl → SiH2⁻ + Cl (X = Cl)", "ωB97M-V": 2.62, "PBE0-D3(BJ)": 2.64, "r²SCAN-D4": 2.67, "B2GP-PLYP-D3(BJ)": 2.69, "CCSD(T)": 2.56}, {"member": "e⁻ + SiH2Br → SiH2⁻ + Br (X = Br)", "ωB97M-V": 1.86, "PBE0-D3(BJ)": 1.99, "r²SCAN-D4": 2.02, "B2GP-PLYP-D3(BJ)": 2.02, "CCSD(T)": 1.86}, {"member": "e⁻ + SiH2I → SiH2⁻ + I (X = I)", "ωB97M-V": 1.12, "PBE0-D3(BJ)": 1.29, "r²SCAN-D4": 1.27, "B2GP-PLYP-D3(BJ)": 1.31, "CCSD(T)": 1.12}, {"member": "e⁻ + SiH2(NCO) → SiH2⁻ + NCO (X = NCO, isocyanato)", "ωB97M-V": 2.89, "PBE0-D3(BJ)": 2.94, "r²SCAN-D4": 2.88, "B2GP-PLYP-D3(BJ)": 3.15, "CCSD(T)": 2.9}, {"member": "e⁻ + SiH2(NH2) → SiH2⁻ + NH2 (X = NH2, amido)", "ωB97M-V": 2.37, "PBE0-D3(BJ)": 2.33, "r²SCAN-D4": 2.26, "B2GP-PLYP-D3(BJ)": 2.47, "CCSD(T)": 2.34}, {"member": "e⁻ + SiH2(NHtBu) → SiH2⁻ + NHtBu (X = NHtBu, tert-butylamido)", "ωB97M-V": 2.14, "PBE0-D3(BJ)": 2.1, "r²SCAN-D4": 2.0, "B2GP-PLYP-D3(BJ)": 2.28, "CCSD(T)": 2.14}, {"member": "e⁻ + SiH2(NMe2) → SiH2⁻ + NMe2 (X = NMe2, dimethylamido)", "ωB97M-V": 1.88, "PBE0-D3(BJ)": 1.83, "r²SCAN-D4": 1.72, "B2GP-PLYP-D3(BJ)": 2.03, "CCSD(T)": 1.91}, {"member": "e⁻ + SiH2(NEtMe) → SiH2⁻ + NEtMe (X = NEtMe, ethylmethylamido)", "ωB97M-V": 1.84, "PBE0-D3(BJ)": 1.8, "r²SCAN-D4": 1.69, "B2GP-PLYP-D3(BJ)": 2.0, "CCSD(T)": 1.88}, {"member": "e⁻ + SiH2(NEt2) → SiH2⁻ + NEt2 (X = NEt2, diethylamido)", "ωB97M-V": 1.83, "PBE0-D3(BJ)": 1.78, "r²SCAN-D4": 1.66, "B2GP-PLYP-D3(BJ)": 1.99, "CCSD(T)": 1.86}, {"member": "e⁻ + SiH2(NiPr2) → SiH2⁻ + NiPr2 (X = NiPr2, diisopropylamido)", "ωB97M-V": 1.83, "PBE0-D3(BJ)": 1.77, "r²SCAN-D4": 1.64, "B2GP-PLYP-D3(BJ)": 1.97, "CCSD(T)": 1.84}, {"member": "e⁻ + SiH2(NsBu2) → SiH2⁻ + NsBu2 (X = NsBu2, di-sec-butylamido)", "ωB97M-V": 1.79, "PBE0-D3(BJ)": 1.74, "r²SCAN-D4": 1.59, "B2GP-PLYP-D3(BJ)": 1.94}, {"member": "e⁻ + SiH2(NSi2H6) → SiH2⁻ + NSi2H6 (X = NSi2H6, disilylamido)", "ωB97M-V": 2.62, "PBE0-D3(BJ)": 2.57, "r²SCAN-D4": 2.45, "B2GP-PLYP-D3(BJ)": 2.84, "CCSD(T)": 2.68}, {"member": "e⁻ + SiH2(OH) → SiH2⁻ + OH (X = OH, hydroxo)", "ωB97M-V": 3.14, "PBE0-D3(BJ)": 3.07, "r²SCAN-D4": 3.09, "B2GP-PLYP-D3(BJ)": 3.28, "CCSD(T)": 3.16}, {"member": "e⁻ + SiH2(OMe) → SiH2⁻ + OCH3 (X = OMe, methoxo)", "ωB97M-V": 2.58, "PBE0-D3(BJ)": 2.47, "r²SCAN-D4": 2.46, "B2GP-PLYP-D3(BJ)": 2.78, "CCSD(T)": 2.65}, {"member": "e⁻ + SiH2(OEt) → SiH2⁻ + OEt (X = OEt, ethoxo)", "note": "OEt keeps 1 imaginary mode, of up to 64i cm⁻¹, which pushing the atoms that way didn't remove.", "ωB97M-V": 2.57, "PBE0-D3(BJ)": 2.46, "r²SCAN-D4": 2.44, "B2GP-PLYP-D3(BJ)": 2.78, "CCSD(T)": 2.66}, {"member": "e⁻ + SiH2(OiPr) → SiH2⁻ + OiPr (X = OiPr, isopropoxo)", "ωB97M-V": 2.66, "PBE0-D3(BJ)": 2.57, "r²SCAN-D4": 2.54, "B2GP-PLYP-D3(BJ)": 2.86, "CCSD(T)": 2.74}, {"member": "e⁻ + SiH2(OtBu) → SiH2⁻ + OtBu (X = OtBu, tert-butoxo)", "ωB97M-V": 2.66, "PBE0-D3(BJ)": 2.56, "r²SCAN-D4": 2.53, "B2GP-PLYP-D3(BJ)": 2.86, "CCSD(T)": 2.73}, {"member": "e⁻ + SiH2(OSiH3) → SiH2⁻ + SiH3O (X = OSiH3, siloxo)", "ωB97M-V": 3.34, "PBE0-D3(BJ)": 3.26, "r²SCAN-D4": 3.23, "B2GP-PLYP-D3(BJ)": 3.59, "CCSD(T)": 3.44}, {"member": "e⁻ + SiH2(OSiMe3) → SiH2⁻ + OSiMe3 (X = OSiMe3, trimethylsiloxo)", "ωB97M-V": 3.38, "PBE0-D3(BJ)": 3.29, "r²SCAN-D4": 3.26, "B2GP-PLYP-D3(BJ)": 3.62, "CCSD(T)": 3.47}, {"member": "e⁻ + SiH2(SH) → SiH2⁻ + SH (X = SH, sulfanyl)", "ωB97M-V": 1.77, "PBE0-D3(BJ)": 1.82, "r²SCAN-D4": 1.79, "B2GP-PLYP-D3(BJ)": 1.85, "CCSD(T)": 1.73}, {"member": "e⁻ + SiH2(SMe) → SiH2⁻ + SMe (X = SMe, methanethiolato)", "ωB97M-V": 1.63, "PBE0-D3(BJ)": 1.67, "r²SCAN-D4": 1.63, "B2GP-PLYP-D3(BJ)": 1.74, "CCSD(T)": 1.62}], "agreement": {"margin": 0.05, "all methods": {"on_each_member's_sign": {"agree": 36, "disagree": 0}, "on_each_pair's_order": {"agree": 561, "disagree": 18, "too_close_to_tell": 51}}, "PBE0-D3(BJ) against ωB97M-V": {"on_each_member's_sign": {"agree": 36, "disagree": 0}, "on_each_pair's_order": {"agree": 570, "disagree": 3, "too_close_to_tell": 57}, "mean_difference": -0.0264, "mean_absolute_difference_as_percent_of_the_mean_size": 2.7, "mean_absolute_difference_in_changes_between_members_as_percent_of_their_mean_size": 9.0}, "r²SCAN-D4 against ωB97M-V": {"on_each_member's_sign": {"agree": 36, "disagree": 0}, "on_each_pair's_order": {"agree": 562, "disagree": 7, "too_close_to_tell": 61}, "mean_difference": -0.0978, "mean_absolute_difference_as_percent_of_the_mean_size": 5.8, "mean_absolute_difference_in_changes_between_members_as_percent_of_their_mean_size": 12.2}, "B2GP-PLYP-D3(BJ) against ωB97M-V": {"on_each_member's_sign": {"agree": 36, "disagree": 0}, "on_each_pair's_order": {"agree": 579, "disagree": 0, "too_close_to_tell": 51}, "mean_difference": 0.14, "mean_absolute_difference_as_percent_of_the_mean_size": 6.8, "mean_absolute_difference_in_changes_between_members_as_percent_of_their_mean_size": 8.2}, "CCSD(T) against ωB97M-V": {"on_each_member's_sign": {"agree": 35, "disagree": 0}, "on_each_pair's_order": {"agree": 549, "disagree": 0, "too_close_to_tell": 46}, "mean_difference": 0.018, "mean_absolute_difference_as_percent_of_the_mean_size": 1.6, "mean_absolute_difference_in_changes_between_members_as_percent_of_their_mean_size": 5.8}}}]}